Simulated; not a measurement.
{"formula": "MnSi", "space_group": "P2_13", "property": "relaxed structure and ground state", "method": {"name": "r²SCAN+rVV10", "program": "dft", "in_general": "The crystal is relaxed with density functional theory in a plane-wave PAW code, using r²SCAN+rVV10, with spin. That is r²SCAN, a meta-GGA functional, with the nonlocal rVV10 term for dispersion forces. DFT starts from a learned potential's guess (PET-MAD or PET-OMat) where that lies near the starting structure, and from the starting structure too where the guess goes far. A few collinear magnetic orders are tried wherever a moment survives, and the relaxation keeps the starting symmetry unless such an order lowers it. All this is at 0 K, for perfectly ordered crystals, without zero-point energy, spin–orbit coupling or a Hubbard U.", "caveats": ["In our tests, without rVV10, r²SCAN made most magnetic metals' net moments too large, a few by over half. A weak moment can be several times too large, and even a large one may not be real."]}, "notes": ["In our tests, without rVV10, r²SCAN made most magnetic metals' net moments too large, a few by over half. A weak moment can be several times too large, and even a large one may not be real."], "values": {"volume_Å3_per_atom": 11.75, "density_g_per_cm3": 5.87, "formation_energy_eV_per_atom": -0.368, "cohesive_energy_eV_per_atom": 4.51, "band_gap_eV": 0.0, "magnetic_order": "ferromagnetic", "net_spin_moment_μB_per_formula_unit": 2.02, "largest_atomic_spin_moment_μB": 2.18}, "structure": {"cell": {"a": 4.547}, "sites": [["Mn", "4a", 0.1107, 0.1107, 0.1107], ["Si", "4a", 0.4047, 0.4047, 0.4047]], "relaxed_in": "r²SCAN+rVV10", "starting_structure": "a measured one from the Crystallography Open Database", "before_relaxation": {"space_group": "P2_13", "cell": {"a": 4.556}, "sites": [["Mn", "4a", 0.1119, 0.1119, 0.1119], ["Si", "4a", 0.4038, 0.4038, 0.4038]]}}, "measured": ["Measured at an unlisted temperature: a = 4.556 Å (Jørgensen and Rasmussen, Powder Diffraction, 1991; COD 9013972). The relaxed volume is 0.6% smaller. In the measured cell, the relaxed fractional coordinates put every atom within 0.01 Å of its measured place."], "notes_on_the_results": {"notes": ["Relaxed MnSi: space group P2_13, 8 atoms in the primitive cell, 11.75 Å³ per atom, 5.87 g/cm³", "Neighbours: Mn has 7 Si (1 at 2.32, 3 at 2.40 and 3 at 2.52 Å) and 6 Mn at 2.79 Å. Si has 7 Mn (1 at 2.32, 3 at 2.40 and 3 at 2.52 Å). The shortest Si–Si distance is 2.81 Å.", "Formation energy: −0.368 eV per atom, from antiferromagnetic δ-Mn (space group Im-3m, lower in r²SCAN+rVV10 than its usual form) and Si (space group Fd-3m).", "Cohesive energy: 4.51 eV per atom, from free atoms. The elements' own are Mn 3.46, Si 4.82. The calculated values leave out spin–orbit coupling.", "Magnetism: ferromagnetic, with a net moment of 2.02 μB per formula unit (μ₀M = 1.001 T). The moments within atomic spheres, whose radii are about 0.4 of each atom's shortest bond and so grow with it, are Mn 2.18, Si −0.13 μB.", "This is the lowest state found from 14 collinear starts. On the structure relaxed from parallel spins, rougher runs with fewer k-points give the states these energies in meV per Mn, by the share of Mn–Mn pairs that are opposed: parallel, 0; 1/3 at 2.79 Å, 2/3 at 4.12 Å and 2/3 at 4.39 Å, +68; 1/3 at 2.79 Å, 2/3 at 4.12 Å and 1/3 at 4.39 Å, +81; 1/3 at 2.79 Å, 1/3 at 4.12 Å and 2/3 at 4.39 Å, +100. With each relaxed and with the full k-points, the best other state lies 59 meV per Mn higher. The list leaves out further states, from +121 up.", "Band gap (r²SCAN+rVV10): none, so it is a metal. Its electrons could fill whole bands, but these overlap the next by at least 1.51 eV. The density of states at the Fermi level, averaged over about 0.1 eV, is 0.24 per eV per atom. Its spin polarisation is 68%, in favour of the minority spin."]}, "run_times": {"this_calculation": ["r²SCAN+rVV10 single point, 5 runs (8 atoms): from 3 s (432 k-points, light settings) to 37 s (1,024 k-points, spin-polarised) on 4 vCPUs, summing to 90 s.", "r²SCAN+rVV10 single point, 12 runs (spin-polarised): from 15 s to 2.3 min (both of those: 16 atoms, 216 k-points, light settings) on 16 vCPUs, summing to 8.7 min.", "r²SCAN+rVV10 relaxation, 3 runs (spin-polarised): from 59 s (8 atoms, 432 k-points, 5 steps) to 3.0 min (16 atoms, 200 k-points, 6 steps) on 16 vCPUs (AMD EPYC), summing to 5.5 min.", "r²SCAN+rVV10 single point with band energies (8 atoms, 1,024 k-points, bands at 121 k-points, spin-polarised): 22 s on 16 vCPUs (AMD EPYC).", "Together these used 4.0 vCPU-hours."]}}